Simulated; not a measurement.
{"series": "Capture at the levels of S_N–Si_Al in wurtzite AlN", "what_changes": "the charge", "about": "These values are gathered from the members' own records, and the series may have further members that aren't given here. A pair of members is compared in the methods that have both. The methods disagree on it if two put it in opposite orders, each by more than any stated margin, and it's otherwise too close to tell if one is within that margin. Signs are counted likewise. A percentage is null where the mean size is within the margin. Agreement between methods doesn't show that they're right.", "quantities": [{"quantity": "the level above the valence band, in eV", "methods_and_checks": ["DFT, in supercells of 120 to 224 sites, with the screened hybrid HSE06, r²SCAN with 1/ε∞ of exact exchange (DD-r²SCAN), the middle-range hybrid HISS and plain r²SCAN. Each has its own band edges and its own curves, along the line between the two charges' minima. A small v is a vacancy. HSE06's levels passed their lab check, missing 55 measured ones, mostly in Si, Ge and GaN, by 0.13 eV on average (10% of the gap), while HISS's and r²SCAN's failed it. HSE06's differences within a host missed by 0.14 eV, nearly their own mean size, its only three in oxides were about 0.4 eV too shallow, and no gate oxide or silicon nitride was checked."], "members": [{"member": "(+2/+1)", "note": "Its own record has further notes.", "HSE06": 4.19, "DD-r²SCAN": 4.66, "HISS": 4.76, "r²SCAN": 3.54}, {"member": "(+1/0)", "HSE06": 4.3, "DD-r²SCAN": 4.95, "HISS": 4.9, "r²SCAN": 3.81}], "agreement": {"margin": 0.03, "all methods": {"on_each_member's_sign": {"disagree": 0}, "on_each_pair's_order": {"disagree": 0}}, "DD-r²SCAN against HSE06": {"on_each_member's_sign": {"disagree": 0}, "on_each_pair's_order": {"disagree": 0}, "mean_difference": 0.56, "mean_absolute_difference_as_percent_of_the_mean_size": 13.2, "mean_absolute_difference_in_changes_between_members_as_percent_of_their_mean_size": 163.6}, "HISS against HSE06": {"on_each_member's_sign": {"disagree": 0}, "on_each_pair's_order": {"disagree": 0}, "mean_difference": 0.585, "mean_absolute_difference_as_percent_of_the_mean_size": 13.8, "mean_absolute_difference_in_changes_between_members_as_percent_of_their_mean_size": 27.3}, "r²SCAN against HSE06": {"on_each_member's_sign": {"disagree": 0}, "on_each_pair's_order": {"disagree": 0}, "mean_difference": -0.57, "mean_absolute_difference_as_percent_of_the_mean_size": 13.4, "mean_absolute_difference_in_changes_between_members_as_percent_of_their_mean_size": 145.5}}}, {"quantity": "the mean of the two charges' relaxation energies, in eV", "methods_and_checks": ["DFT, in supercells of 120 to 224 sites, with the screened hybrid HSE06, r²SCAN with 1/ε∞ of exact exchange (DD-r²SCAN), the middle-range hybrid HISS and plain r²SCAN. Each has its own band edges and its own curves, along the line between the two charges' minima. A small v is a vacancy. These missed their lab check: 20 in HSE06, mostly in GaN, were too large by 0.17 eV on average (53% of their mean), as an offset and not a factor, though changes within a host were good to 28%."], "members": [{"member": "(+2/+1)", "note": "Its own record has further notes. r²SCAN's rests on an extended curve.", "DD-r²SCAN": 1.63, "HISS": 1.65, "r²SCAN": 1.53}, {"member": "(+1/0)", "HSE06": 1.28, "DD-r²SCAN": 1.36, "HISS": 1.42, "r²SCAN": 1.24}]}, {"quantity": "the classical barrier to capturing an electron, in eV, where the level is in the gap and the curves give one under 2.5", "methods_and_checks": ["DFT, in supercells of 120 to 224 sites, with the screened hybrid HSE06, r²SCAN with 1/ε∞ of exact exchange (DD-r²SCAN), the middle-range hybrid HISS and plain r²SCAN. Each has its own band edges and its own curves, along the line between the two charges' minima. A small v is a vacancy. These missed their lab check: half of 16 in HSE06 were 0.12 to 2.3 eV where the measured activation energy is under 0.09, so a high one doesn't show that the real capture is slow."], "members": [{"member": "(+2/+1)", "note": "Its own record has further notes. HSE06's, DD-r²SCAN's, HISS's and r²SCAN's rest on an extended curve.", "HSE06": 0.0, "DD-r²SCAN": 0.07, "HISS": 0.01, "r²SCAN": 0.0}, {"member": "(+1/0)", "HSE06": 0.0, "DD-r²SCAN": 0.04, "HISS": 0.03, "r²SCAN": 0.0}], "agreement": {"margin": 0.03, "all methods": {"on_each_member's_sign": {"agree": 0, "disagree": 0}, "on_each_pair's_order": {"agree": 0, "disagree": 0}}, "DD-r²SCAN against HSE06": {"on_each_member's_sign": {"agree": 0, "disagree": 0}, "on_each_pair's_order": {"agree": 0, "disagree": 0}, "mean_difference": 0.055, "mean_absolute_difference_as_percent_of_the_mean_size": null, "mean_absolute_difference_in_changes_between_members_as_percent_of_their_mean_size": null}, "HISS against HSE06": {"on_each_member's_sign": {"agree": 0, "disagree": 0}, "on_each_pair's_order": {"agree": 0, "disagree": 0}, "mean_difference": 0.02, "mean_absolute_difference_as_percent_of_the_mean_size": null, "mean_absolute_difference_in_changes_between_members_as_percent_of_their_mean_size": null}, "r²SCAN against HSE06": {"on_each_member's_sign": {"agree": 0, "disagree": 0}, "on_each_pair's_order": {"agree": 0, "disagree": 0}, "mean_difference": 0.0, "mean_absolute_difference_as_percent_of_the_mean_size": null, "mean_absolute_difference_in_changes_between_members_as_percent_of_their_mean_size": null}}}, {"quantity": "the classical barrier to capturing a hole, in eV, where the level is in the gap and the curves give one under 2.5", "methods_and_checks": ["DFT, in supercells of 120 to 224 sites, with the screened hybrid HSE06, r²SCAN with 1/ε∞ of exact exchange (DD-r²SCAN), the middle-range hybrid HISS and plain r²SCAN. Each has its own band edges and its own curves, along the line between the two charges' minima. A small v is a vacancy. These missed their lab check: half of 16 in HSE06 were 0.12 to 2.3 eV where the measured activation energy is under 0.09, so a high one doesn't show that the real capture is slow."], "members": [{"member": "(+2/+1)", "note": "Its own record has further notes."}, {"member": "(+1/0)"}]}]}